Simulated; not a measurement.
{"formula": "Ag2Ga2TeS3", "space_group": "C2", "property": "second-order optical susceptibility", "method": {"name": "r²SCAN perturbation theory to third order, for the electrons at low frequency with the ions held", "program": "The DFT code, with our own scripts for the figures over directions", "known_error": "In our tests on CdTe, ZnGeP₂, GaAs and ZnO, whose gaps in r²SCAN are under 1.5 eV, the largest entries were 1.2, 1.2, 1.35 and 3.2 times those measured with infrared light (ZnO's by Zu et al., arXiv:2304.14532), and a smaller entry was far rougher."}, "notes": ["The response has local fields but no excitons, and keeps r²SCAN's own gap, which is about 1.3 eV on its k-mesh, though a mesh can miss the band edges.", "d is half of χ⁽²⁾, in Voigt's notation with x along a, y along b and z normal to both. Symmetry, and Kleinman's at low frequency, gives the entries that aren't listed, and all change sign in the inverted crystal.", "A powder's d is Kurtz and Perry's root mean square over orientations, which ignores phase matching. The largest d is a size, without its sign.", "The values leave out spin–orbit coupling.", "The remaining notes are on the crystal's structure and ground state.", "r²SCAN puts Cu's and Ag's filled d levels too high, so such a compound's gap is typically 0.6 to 1.1 eV too narrow, and can close."], "values": {"powder_d_pm_per_V": 31.6, "largest_d_with_pump_and_harmonic_polarised_alike_pm_per_V": 55.8, "light_polarised_for_that_d": "at θ = 46° from z and φ = 60° from x", "d_pm_per_V": {"d23": 31.6, "d14": 25.0, "d22": 20.2, "d16": -4.12}, "refractive_indices_for_light_polarised": {"at θ = 85° from z and φ = 180° from x": 2.618, "along b": 2.655, "at θ = 5° from z and φ = 0° from x": 2.716}, "miller_ratio_pm_per_V": 0.14}, "structure": {"cell": {"a": 12.124, "b": 5.797, "c": 6.044, "beta": 117.53}, "sites": [["Ag", "4c", 0.143, 0, 0.8735], ["Ga", "4c", 0.1292, 0.4557, 0.3928], ["Te", "2a", 0, 0.703, 0], ["S", "2b", 0, 0.2462, 0.5], ["S", "4c", 0.2492, 0.7123, 0.7033]], "relaxed_in": "r²SCAN", "starting_structure": "a calculated one, made by putting other elements into a structure from the Materials Project or the Crystallography Open Database and relaxing it with the learned potential PET-OMat"}, "ground_state": {"method": "r²SCAN", "program": "dft", "energy_above_hull_meV_per_atom": 25, "magnetic_order": "none"}, "notes_on_the_results": {"notes": ["Miller's ratio is the powder's d over the cube of the mean linear susceptibility. The run bounds its own numerical error at 0.03 pm/V in an entry of d."]}, "run_times": {"this_property": ["r²SCAN DFPT Raman tensors and χ⁽²⁾ with their ground state (8 atoms, 4×4×4 k-mesh, 9×9×9 k-mesh for the density and further k-points of its own for the field's response): 14 min on 16 vCPUs (AMD EPYC)."]}}